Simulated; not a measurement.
{"formula": "BaAlGeH", "space_group": "P3m1", "property": "second-order optical susceptibility", "method": {"name": "r²SCAN perturbation theory to third order, for the electrons at low frequency with the ions held", "program": "The DFT code, with our own scripts for the figures over directions", "known_error": "In our tests on CdTe, ZnGeP₂, GaAs and ZnO, whose gaps in r²SCAN are under 1.5 eV, the largest entries were 1.2, 1.2, 1.35 and 3.2 times those measured with infrared light (ZnO's by Zu et al., arXiv:2304.14532), and a smaller entry was far rougher."}, "notes": ["The response has local fields but no excitons, and keeps r²SCAN's own gap, which is about 1.1 eV on its k-mesh, though a mesh can miss the band edges.", "d is half of χ⁽²⁾, in Voigt's notation with x along a and z along c. Symmetry, and Kleinman's at low frequency, gives the entries that aren't listed, and all change sign in the inverted crystal.", "A powder's d is Kurtz and Perry's root mean square over orientations, which ignores phase matching. The largest d is a size, without its sign."], "values": {"powder_d_pm_per_V": 144, "largest_d_with_pump_and_harmonic_polarised_alike_pm_per_V": 277, "light_polarised_for_that_d": "along c", "d_pm_per_V": {"d33": 277, "d31": 55.5, "d22": 17.1}, "refractive_indices_for_light_polarised": {"across c": 3.651, "along c": 3.218}, "miller_ratio_pm_per_V": 0.099}, "structure": {"cell": {"a": 4.345, "c": 5.264}, "sites": [["Ba", "1a", 0, 0, 0], ["Al", "1b", "1/3", "2/3", 0.4603], ["Ge", "1c", "2/3", "1/3", 0.5478], ["H", "1b", "1/3", "2/3", 0.1334]], "relaxed_in": "r²SCAN", "starting_structure": "a measured one, of the deuterated compound, from the Crystallography Open Database"}, "ground_state": {"method": "r²SCAN", "program": "dft", "energy_above_hull_meV_per_atom": 0, "magnetic_order": "none"}, "notes_on_the_results": {"notes": ["Miller's ratio is the powder's d over the cube of the mean linear susceptibility. The run bounds its own numerical error at 0.03 pm/V in an entry of d.", "The remaining notes are on the crystal's structure and ground state.", "At its size, the gap in r²SCAN is typically 20 to 40% too narrow, by our tests, and can be under half the real one."]}, "run_times": {"this_property": ["r²SCAN DFPT Raman tensors and χ⁽²⁾ with their ground state (4 atoms, 180 k-points, 1,440-point k-mesh for the density and further k-points of its own for the field's response): 3.6 min on 16 vCPUs (AMD EPYC)."]}}